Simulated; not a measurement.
{"formula": "BiMnSe2Cl", "space_group": "C2/m", "property": "electric field gradients and quadrupole couplings", "method": {"name": "r²SCAN+rVV10", "program": "dft", "known_error": "In our tests on 74 crystals, none a known magnet or with a U, 83 quadrupole couplings lay typically 10% from the measured ones, but small ones can be far off, and in four salts with nearly degenerate d orbitals Fe's Mössbauer splittings were mostly 1.6 to 3 times too large."}, "notes": ["The gradients are for atoms at rest. Vzz is the tensor's principal value of largest size. A coupling is the size of eQVzz/h, for the isotope's tabulated quadrupole moment Q (Stone, IAEA, INDC(NDS)-0833, 2021, and for Bi arXiv:2503.19488). A site's number counts its element's sites in the structure's order. The gradients are calculated with harder PAW data than usual, which can change the gradients at elements other than Bi by about a tenth.", "Spin–orbit coupling is left out, which can move the gradients at and beside Bi. In our tests it moved some heavy elements' by next to nothing, and Bi's in Bi₂Se₃ by over half.", "The gradients are those of the magnetic state, whose order, uneven filling of the orbitals or slight distortion can give a site a gradient or an asymmetry that the structure's symmetry forbids. Where it makes a site's atoms differ, the largest is given. An NQR line leaves out the hyperfine field of that order, which would split it.", "The remaining notes are on the crystal's structure and ground state.", "Without spin–orbit coupling, the gap in r²SCAN+rVV10 of a compound of Pb, Bi or Po can be far wider than the real one, as it is in PbTe and Bi₂Te₃.", "With spin–orbit coupling a gap in r²SCAN+rVV10 is usually too narrow, so it needn't be nearer the real one than the gap without.", "r²SCAN+rVV10 can choose the wrong magnetic order, or give one to a crystal that really has none."], "caution": "Some of these results are doubtful; see the notes after them.", "values": {"sites": {"Bi": {"Vzz_1e21_V_per_m2": -21.4, "asymmetry": 0.22, "Vzz_axis": "at 27° to its shortest bond (to Se)", "isotope": "209Bi", "quadrupole_coupling_size_MHz": 218, "highest_NQR_line_MHz": 36.2}, "Mn1": {"Vzz_1e21_V_per_m2": -2.49, "asymmetry": 0.97, "isotope": "55Mn", "quadrupole_coupling_size_MHz": 19.9, "highest_NQR_line_MHz": 5.28}, "Mn2": {"Vzz_1e21_V_per_m2": -2.28, "asymmetry": 0.27, "isotope": "55Mn", "quadrupole_coupling_size_MHz": 18.2, "highest_NQR_line_MHz": 5.39}, "Se1": {"Vzz_1e21_V_per_m2": -15.1, "asymmetry": 0.19}, "Se2": {"Vzz_1e21_V_per_m2": 16.5, "asymmetry": 0.21}, "Cl": {"Vzz_1e21_V_per_m2": -6.47, "asymmetry": 0.63, "isotope": "35Cl", "quadrupole_coupling_size_MHz": 12.8, "highest_NQR_line_MHz": 6.81}}}, "structure": {"cell": {"a": 12.859, "b": 3.967, "c": 9.713, "beta": 92.49}, "sites": [["Bi", "4i", 0.2756, 0, 0.2943], ["Mn", "2a", 0, 0, 0], ["Mn", "2c", 0, 0, 0.5], ["Se", "4i", 0.0762, 0, 0.7532], ["Se", "4i", 0.365, 0, 0.5549], ["Cl", "4i", 0.3762, 0, 0.9312]], "relaxed_in": "r²SCAN+rVV10", "starting_structure": "a calculated one, made by putting other elements into a structure from the Materials Project or the Crystallography Open Database and relaxing it with the learned potential PET-OMat"}, "ground_state": {"method": "r²SCAN+rVV10", "program": "dft", "energy_above_hull_meV_per_atom": 15, "magnetic_order": "antiferromagnetic"}, "notes_on_the_results": {"notes": ["By Löwdin's projections, Bi's p orbital along the axis of Vzz holds 0.81 electrons, and the two across it 0.74 each on average. These counts move charge from anions to cations, so they compare only between sites with like neighbours, and to about 0.03 electron. In our tests an imbalance of under 0.2 electron followed the gradient poorly.", "Where the asymmetry is near 1, Vzz's sign and axis say little.", "The remaining notes are on the crystal's structure and ground state.", "The ground state's band edges weren't searched for again with spin–orbit coupling, so its gap with that may be too wide."]}, "run_times": {"this_property": ["r²SCAN+rVV10 single point with electric field gradients (20 atoms, 96 k-points, spin-polarised, 800 eV cutoff): 3.3 min on 16 vCPUs (Intel Xeon).", "r²SCAN+rVV10 single point (20 atoms, 96 k-points, spin-polarised): 2.0 min on 16 vCPUs (Intel Xeon).", "Together these used 85 vCPU-minutes."]}}